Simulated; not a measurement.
{"step": "Al(CH3CH(CH2)CH3)3F* → Al(CH3CH(CH2)CH3)3* + F*", "abbreviations": {"CH3CH(CH2)CH3": "isobutyl, C4H9"}, "face": "RuAl(100)", "about": "Part of a network of reactions for the thermal atomic layer deposition of RuAl on itself. The slab was cut from the crystal at rev-vdW-DF2's lattice (a = 2.993 Å), and is 8.8 Å thick, with its lowest 57% of atoms held and Al outermost. In rev-vdW-DF2 it had the lowest surface energy of 8 endings of 5 low-index faces that aren't polar, each in its smallest cell, at chemical potentials midway between those of the film's equilibria with its two neighbouring solids. In rev-vdW-DF2's tests of this slab with Cl, CO and an adatom, a finer k-mesh than the energies' moved an energy of adsorption by up to 0.02 eV (0.9%), a wider cell (where the site was the same) by 0.02 eV (0.9%), and more held layers by 0.02 eV (1.2%), where the percentages are of those energies' mean size.", "method": "Plane-wave PAW DFT in our DFT code. rev-vdW-DF2 made the structures and vibrations, from starts that learned potentials proposed, and r²SCAN+rVV10, optB88-vdW and RPBE are single points on those structures. optB88-vdW is close kin to rev-vdW-DF2, so their agreement shows little, and RPBE has no dispersion, so it binds large fragments too weakly. A star marks what is adsorbed. Each fragment is alone in its cell on a clean face, where a film that grows is crowded and rough. Energies are electronic, with no zero-point energy unless they say so. The slab is Al72Ru54, with its lowest 72 atoms held, in a cell of 1.61 nm² by 30 Å, with a dipole correction. Its k-mesh is 2×2 shifted for structures and 3×3 for energies, which are extrapolated from a Gaussian smearing of 0.2 eV. Each energy had a search for lower electronic states. rev-vdW-DF2's also tested for a magnet, and the other methods have spin only where it found one. Wavenumbers are with the slab held still, so by the reduced mass the stretch of a bond to one of its atoms is too low, by up to about half where that atom is much the lighter. Reactants and products are each at their lowest found, and apart, from runs that aren't among those timed here. For a metal complex that any cycle doses, a whole silane, H2, O2, O3 and N2O, that is only among the forms in which it lands from the gas. Atoms count as bonded within 1.22 times the sum of their covalent radii plus 0.1 Å, and hollows of different stacking aren't told apart.", "search": "The learned potential PET-MAD began 36 scans and 80 guesses with the bonds half made, and refined the lowest, which it also tried at 24 other places. Another learned potential climbed from 32 copies of the lowest tops. DFT tried 3 of the lowest paths, and a lower one may exist. Moves between sites and conformers are taken to be faster than the step. One calculator jumped between all these structures, which is the likely cause of any warning on its trajectory's energy.", "known_errors": ["Against 15 barriers of small molecules on Ru, Rh, Ir and NiAl, derived from measurements (three are those of functionals that match molecular beams, one of them RPBE), the mean absolute error was 0.41 eV (46% of the mean size) in rev-vdW-DF2, 0.50 (55%) in r²SCAN+rVV10, 0.35 (39%) in optB88-vdW and 0.16 (18%) in RPBE. On average rev-vdW-DF2 put the 7 from the gas 0.56 eV (77%) too low, the 5 splittings on the surface 0.29 eV (31%) too low and the 3 recombinations 0.28 eV (22%) too high. In rev-vdW-DF2, 29 differences between them of over 0.2 eV (0.87 on average) were 58% off, and 86% had the right sign. So rev-vdW-DF2 missed our pass mark (0.2 eV and 25%, with differences under 50% off and 85% right in sign). RPBE met it. Trends between faces are barely tested. No measured case had a halogen, a precursor or a large ligand, or was on Mo or a silicide.", "In all 26 whole reactions that were checked against tabulated enthalpies (of metal halides, carbonyls and RuO₄), all four methods put the way from the gaseous precursor to the film too far uphill, by a mean 1.6 to 1.9 eV a molecule (47% to 57% of the mean size). Their spread doesn't show this error, and how it's shared among the steps is unknown.", "A random 162 steps were searched again on PET-MAD alone, about three times as hard and from another seed. In rev-vdW-DF2 its top was over 0.1 eV lower (about 14% of a typical barrier) in 24, and that much higher in 11. Only 10 of the lower ones were converged saddles that lead to the products, and those were at most 0.5 eV lower.", "As a test of the program alone, VASP made r²SCAN+rVV10 single points on the same structures for 1099 steps of smaller fragments without spin. Its barriers differed from our DFT code's by a mean 0.004 eV (0.6% of their mean size), and by at most 0.03."], "outcome": "On the lowest proposed path DFT couldn't converge this step's saddle, so the barrier is only an estimate, which may be too high or too low. The top is no stationary point: DFT relaxed it with its reacting coordinates held where PET-MAD's path was highest, and with springs on any other bond within the adsorbate that was about to part. Its distances from the slab were held too, as a first relaxation slid away from that point or was otherwise unsound. ", "reaction_energy_eV": {"rev-vdW-DF2": 0.35, "r²SCAN+rVV10": 0.44, "optB88-vdW": 0.48, "RPBE": 0.53, "range": "0.18 eV, 40% of their mean size (0.13 eV without RPBE)", "signs": "agree"}, "in_rev-vdW-DF2": {"apart": {"Al(CH3CH(CH2)CH3)3F*": "F to 1 Al", "Al(CH3CH(CH2)CH3)3*": "Al to 4 Al and 1 Ru; C to 1 Al (×2); H to 1 Al", "F*": "F to 1 Al"}, "at_the_top": {"bonds_to_the_slab_Å": {"F41–Al(s)": [1.71]}, "own_bonds_Å": {"Al1–C2": 1.98, "C2–C5": 1.54, "C5–C7": 1.53, "C5–C11": 1.53, "Al1–C15": 1.99, "C15–C18": 1.55, "C18–C20": 1.53, "C18–C24": 1.53, "Al1–C28": 1.98, "C28–C31": 1.54, "C31–C33": 1.53, "C31–C37": 1.53}, "bader_charge_e": -0.94, "bader_charges_e": {"Al1": 2.22, "C2": -0.68, "C5": 0.09, "C7": 0.02, "C11": 0.02, "C15": -0.67, "C18": 0.09, "C20": 0.02, "C24": 0.02, "C28": -0.68, "C31": 0.09, "C33": 0.02, "C37": 0.02, "F41": -0.93}, "work_function_eV": {"clean": 3.39, "with_it": 3.8}, "largest_move_of_a_slab_atom_Å": 0.22, "wavenumbers_cm-1": "26i 17i 10i 24 28 33 36 39 44 48 53 64 68 98 101 103 103 181 185 237 244 247 250 258 267 269 295 343 347 367 373 383 404 413 466 538 539 586 639 642 696 699 785 802 804 896 898 903 929 931 936 938 940 941 987 998 999 1009 1039 1050 1140 1144 1156 1157 1159 1165 1183 1186 1190 1295 1300 1303 1308 1310 1320 1345 1348 1353 1364 1367 1369 1386 1389 1395 1424 1425 1432 1438 1439 1440 1443 1446 1450 1450 1454 1455 2867 2869 2872 2883 2884 2898 2907 2910 2912 2914 2915 2917 2919 2919 2933 2966 2971 2972 2976 2978 2978 2988 2989 2991 2991 2992 2993"}}, "notes": ["Whatever has over nine atoms other than H is in a wider cell than the rest. Each energy is taken against its own cell's clean slab.", "In RPBE the top lies below the reactants or the products, so the barrier is only the rise to the higher of those."], "run_times": ["a search for a fragment's poses with the learned potential PET-MAD (167 atoms): 3,153 s on 16 vCPUs (Intel Xeon).", "a search for a step's saddles with the learned potential PET-MAD (167 atoms): 9,706 s on 16 vCPUs (Intel Xeon).", "rev-vdW-DF2 search for a saddle and its ends in our DFT code, with the learned potential PET-MAD choosing the steps, 2 runs (167 atoms): 5,472 to 18,626 s each on 16 vCPUs (Intel Xeon).", "rev-vdW-DF2 relaxation of a slab in our DFT code (126 atoms): 84 s on 16 vCPUs (AMD EPYC).", "rev-vdW-DF2 single point on a slab in our DFT code, with a search for lower electronic states, 3 runs (126 to 167 atoms): 59 to 643 s each on 16 vCPUs (AMD EPYC, Intel Xeon).", "r²SCAN+rVV10 single point on a slab in our DFT code, with a search for lower electronic states, 2 runs (126 to 167 atoms): 273 to 569 s each on 16 vCPUs (AMD EPYC, Intel Xeon).", "optB88-vdW single point on a slab in our DFT code, with a search for lower electronic states, 2 runs (126 to 167 atoms): 100 to 106 s each on 16 vCPUs (AMD EPYC).", "RPBE single point on a slab in our DFT code, with a search for lower electronic states, 2 runs (126 to 167 atoms): 68 to 220 s each on 16 vCPUs (AMD EPYC, Intel Xeon).", "searches for saddles and their ends with a learned potential, and not DFT (167 atoms): 22 s on one shared H100.", "rev-vdW-DF2 relaxation of a held top in our DFT code, with the learned potential PET-MAD choosing the steps, 2 runs (167 atoms): 89 to 117 s each on 16 vCPUs (AMD EPYC, Intel Xeon).", "rev-vdW-DF2 force constants of an adsorbate by finite differences in our DFT code, 7 runs (167 atoms): 1,297 to 3,869 s each on 16 vCPUs (AMD EPYC, Intel Xeon)."]}